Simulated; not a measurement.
{"formula": "BaAgTeF", "space_group": "P4/nmm", "property": "point defect", "of": {"defect": "K on Ba's site"}, "method": {"name": "r²SCAN+rVV10 supercell at one k-point, searched from several starting structures in PBEsol, corrected for its size, and set against HSE06's band edges", "program": "VASP 6.6.1, with our DFT code for the band edges and the permittivity, and pydefect 0.10.1 for the correction", "known_error": "Twenty-four acceptors' levels were 0.26 eV from measured ones on average, and mostly too deep; formation energies were 0.5 eV off for Schottky and Frenkel pairs, nearly all in halides, and a like calculation of neutral oxygen vacancies was 0.8 eV off."}, "notes": ["Charges from +1 to −1 were calculated, in a supercell of 48 atoms whose images lie 10.1 Å apart. There, at one mean-value k-point, away from Γ, VASP relaxed seven defect structures with PBEsol, and then, with r²SCAN+rVV10, the best at each charge that the defect held. A relaxation stops, often at its first step in the second functional, once it is predicted to gain under 4 meV more in the first or 8 meV in the second, and that gain is counted. One that runs out of steps may have up to 50 meV left. The size correction (after Kumagai and Oba) uses a static permittivity of 12.3 to 13.2 by axis.", "Only the nearest neighbours are listed, so longer bonds may be left out.", "The remaining notes are on the crystal's structure and ground state.", "r²SCAN+rVV10 puts Cu's and Ag's filled d levels too high, so such a compound's gap is typically 0.6 to 1.1 eV too narrow, and can close.", "With spin–orbit coupling a gap in r²SCAN+rVV10 is usually too narrow, so it needn't be nearer the real one than the gap without."], "caution": "Some of these results are doubtful; see the notes after them.", "structure": {"origin_choice": 2, "cell": {"a": 4.529, "c": 9.544}, "sites": [["Ag", "2a", 0.75, 0.25, 0], ["Ba", "2c", 0.25, 0.25, 0.3538], ["Te", "2c", 0.25, 0.25, 0.8129], ["F", "2b", 0.75, 0.25, 0.5]], "relaxed_in": "r²SCAN+rVV10", "starting_structure": "a calculated one from the Materials Project"}, "values": {"stable_charges": null, "transition_levels": null, "formation_energy_with_fermi_level_at_valence_band_top_eV": null, "formation_energy_with_fermi_level_in_mid_gap_eV": null}, "ground_state": {"method": "r²SCAN+rVV10", "program": "our DFT code", "energy_above_hull_meV_per_atom": 0, "magnetic_order": "none"}, "notes_on_the_results": {"notes": ["The band edges are HSE06's, by our DFT code, 2.5 eV apart. Aligned by the mean electrostatic potential, HSE06's valence-band top lies 0.31 eV below r²SCAN+rVV10's, and its conduction-band bottom 0.16 eV above r²SCAN+rVV10's, whose gap is 2.05 eV with the supercell's settings. These values leave out spin–orbit coupling, which narrows the ground state's gap by 0.20 eV. Unless it is said below, a deep level stays put while those edges move, so its depth changes by that edge's shift.", "The defect's levels aren't settled, since at a charge of +1 a run didn't finish or didn't settle.", "The study goes on without counting those runs of the defect, so none of the numbers below is settled. That leaves no calculated state at a charge of +1, though one there may be stable. It may lie far lower, so any formation energy below may be far too high, and any charge beyond those that were calculated is a guess. As the Fermi level rises through the gap, the defect's charge goes from 0 to −1. (0/−1) is shallow: no deeper state of its hole was found, and a hydrogen-like model with a calculated band mass of 0.82 free-electron masses binds it by roughly 0.071 eV.", "At a charge of −1, it has 4 F at 2.73 Å and 4 Te at 3.59 Å, where Ba had 4 F at 2.66 Å and 4 Te at 3.58 Å.", "Formation energy, not settled: −0.85 eV with the Fermi level in mid-gap (0.34 eV at the valence-band top and −2.11 eV at the conduction-band bottom), under the conditions of growth that favour the defect most, with chemical potentials, counted from the elements at 0 K, of −2.09 eV for K and −4.66 eV for Ba, in equilibrium with solid BaF₂ from the Materials Project, solid K₂Te₃ from the Materials Project, solid K₄Ag₁₈Te₁₁ from the Materials Project and solid KAg₃Te₂ from the Materials Project. Where the energy is below zero, the defect would form until it had moved the Fermi level.", "At a charge of +1 at least one starting structure didn't settle, or rearranged the whole cell, and is left out."]}, "run_times": {"this_property": ["Our DFT code, r²SCAN single point, 2 runs (8 atoms): 11 s (75 k-points) and 11 s (192 k-points) on 4 vCPUs (AMD EPYC).", "Our DFT code, r²SCAN single point with band energies, 2 runs (8 atoms, 75 k-points): 9 s (bands at 3 k-points) and 17 s (bands at 58 k-points) on 4 vCPUs (AMD EPYC).", "Our DFT code, HSE06 single point with band energies (8 atoms, 75 k-points, bands at 2 k-points): 44 s on 16 vCPUs (AMD EPYC).", "Our DFT code, r²SCAN single point with band energies (8 atoms, 147 k-points, bands at 4 k-points): 9 s on 4 vCPUs (AMD EPYC).", "Our DFT code, r²SCAN DFPT Γ-point phonons, permittivity and Born charges with their ground state (8 atoms, 72 k-points, further k-points of its own for the field's response): 36 s on 16 vCPUs (AMD EPYC).", "pydefect, finite-size charge corrections, 5 runs: 2 to 3 s each on 4 vCPUs (AMD EPYC), summing to 13 s.", "Its runs, timed or not, include those on the perfect crystal, and any on an element, but not those behind its hull of competing phases."]}}